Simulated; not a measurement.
{"material": "amorphous Si₉₁N₉ at 2.351 g/cm³", "nominal_atomic_percent": {"N": 9.0, "Si": 91.0}, "how_its_cells_were_made": "Learned potentials (NEPs) cooled 6 melts of about 100 atoms (starting temperature 2500 to 2900 K) at 4.5 to 320 K/ps, at the stated density. Of several coolings of each, the amorphous one of lowest energy was annealed by the learned potential PET-MAD. The amorphous ones were 5 from NEP89 and 1 from the NEP fitted to PBEsol. VASP, in r²SCAN+rVV10 without spin, then relaxed each glass's atoms at 0 K. Springs hindered gas molecules from forming while it was hot. The density is an input. So fast a quench leaves far more dangling bonds than a real film has, and the composition may really crystallise or unmix.", "cell": "Number 6 of 6. One cell's values scatter about the glass's.", "atoms_in_the_cell": {"N": 8, "Si": 89}, "structure": {"method": "A learned potential's quench, last relaxed in r²SCAN+rVV10 by our DFT code.", "cubic_cell_side_angstrom": 12.264, "positions_angstrom": {"N": [[7.68, 3.19, 0.22], [6.44, 5.11, 2.06], [6.77, 7.31, 3.87], [9.16, 9.42, 0.16], [1.97, 2.19, 12.21], [7.44, 7.85, 1.18], [10.16, 7.09, 1.45], [4.71, 3.26, 0.47]], "Si": [[10.84, 11.26, 4.96], [10.53, 5.26, 8.59], [0.42, 2.74, 9.43], [6.71, 4.05, 9.49], [1.75, 9.22, 3.78], [4.13, 6.72, 11.44], [1.49, 8.43, 0.17], [3.81, 4.09, 7.93], [1.15, 1.78, 2.82], [2.06, 7.47, 2.28], [0.06, 5.91, 5.25], [11.05, 1.03, 11.23], [11.39, 5.9, 1.12], [3.42, 6.49, 5.7], [7.7, 11.67, 7.0], [2.04, 1.0, 6.44], [0.33, 2.0, 0.62], [10.36, 10.54, 0.83], [10.08, 7.87, 3.08], [0.63, 5.72, 2.91], [3.36, 8.83, 10.98], [7.84, 11.39, 2.35], [9.18, 0.32, 0.39], [8.17, 2.81, 10.78], [0.35, 6.66, 11.51], [3.98, 0.83, 9.82], [3.68, 9.81, 7.4], [1.21, 11.35, 10.51], [1.52, 6.25, 7.08], [4.89, 6.23, 7.5], [2.03, 3.95, 2.56], [10.38, 9.8, 8.93], [5.55, 0.18, 11.47], [4.25, 7.39, 1.5], [5.89, 0.82, 7.34], [8.54, 2.24, 3.59], [6.76, 9.19, 9.96], [3.55, 4.62, 4.2], [8.27, 10.93, 9.22], [10.52, 3.47, 10.38], [4.94, 1.59, 1.07], [11.92, 8.17, 4.61], [7.5, 9.61, 0.84], [6.85, 3.94, 5.54], [6.16, 5.71, 11.0], [2.29, 5.33, 11.08], [10.99, 9.35, 6.53], [8.42, 6.84, 4.42], [7.94, 7.18, 10.47], [2.14, 9.57, 9.13], [2.95, 3.61, 0.37], [0.47, 10.49, 0.32], [7.8, 0.44, 10.76], [8.99, 7.69, 0.32], [10.72, 4.44, 6.23], [4.55, 0.15, 4.22], [6.2, 1.94, 3.09], [6.26, 4.23, 0.53], [0.6, 8.22, 7.96], [5.42, 2.0, 5.48], [2.19, 10.82, 1.99], [5.48, 8.53, 8.1], [9.8, 10.22, 3.09], [9.0, 2.51, 1.25], [5.76, 4.26, 3.48], [6.39, 6.88, 2.2], [5.21, 2.49, 8.86], [10.91, 3.71, 0.45], [0.29, 0.79, 4.77], [8.96, 8.04, 6.45], [7.03, 9.38, 6.48], [3.82, 12.11, 7.61], [1.8, 4.63, 8.88], [11.41, 7.35, 9.53], [9.23, 0.68, 5.44], [5.42, 10.14, 11.73], [3.35, 3.0, 5.9], [3.15, 0.67, 2.4], [8.93, 4.43, 4.69], [5.94, 8.77, 4.51], [8.64, 6.53, 8.27], [11.03, 2.06, 6.12], [11.53, 11.82, 9.38], [6.93, 5.19, 7.48], [1.92, 1.38, 10.66], [3.57, 8.78, 5.22], [5.77, 10.67, 3.17], [4.29, 9.75, 1.52], [0.08, 1.15, 7.81]]}}, "density": {"method": "It's an input.", "g_per_cm3": 2.35}, "pressure": {"method": "The static pressure at that density, in r²SCAN+rVV10 by our DFT code.", "known_error": "It was within 1.5 GPa of VASP's in 19 films. It depends on the quench, and isn't a prediction of a deposited film's stress.", "gpa": -1.5}, "thermal_conductivity": {"method": "Calculated by the harmonic theory of Allen and Feldman, in r²SCAN+rVV10 without spin, by our plane-wave PAW DFT code. That relaxed the cell's atoms again at its volume, to 0.003 eV/Å, and found its force constants by perturbation theory, at 500 eV and the k-point (¼, ¼, ¼). They were interpolated to 4×4×4 wavevectors. The long-ranged forces of the Born charges are left out in this cell, where the filled and empty levels at that k-point, which may be a defect's, lie within 0.5 eV, and the levels there are smeared by 0.05 eV. A mode's diffusivity sums its couplings to the others by the heat flux, and we gave that sum's delta function a Gaussian's standard deviation of 1.2 meV, which is four spacings of the lower half of the modes. The modes have Bose–Einstein statistics, and the structure is frozen at every temperature. Anharmonicity, the long free paths of sound waves, any electrons' heat and a film's interfaces are left out.", "known_error": "It failed its check, and can read far too low. For 17 films of silicon nitride, silicon and carbon at room temperature, it gave a median 0.7 of the measured value, and 0.4 to 1.0 for eight in ten. It told them apart no better than one constant does. Hydrogenated silicon came out at a third of the measured value, and a bulk diamond-like carbon at under a tenth. Three carbon films read 0.8 to 1.5 at room temperature, and 0.4 to 0.9 at 100 K.", "cautions": ["Some of these results are doubtful; see the notes after them."], "at_300_k_w_per_m_k": 0.754, "along_x_y_and_z_at_300_k_w_per_m_k": [0.741, 0.753, 0.769], "by_temperature_w_per_m_k": {"100 K": 0.453, "150 K": 0.598, "200 K": 0.678, "250 K": 0.725, "300 K": 0.754, "400 K": 0.786, "500 K": 0.802, "600 K": 0.811}, "notes_on_the_results": {"cautions": ["In this cell, halving or doubling the Gaussian changes the value at 100 K by 16%."]}}, "run_times": ["r²SCAN+rVV10 relaxation, perturbation theory and Allen–Feldman sums in our DFT code (97 atoms): 625 s on 16 vCPUs (AMD EPYC)."]}